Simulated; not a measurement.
{"material": "amorphous Ga₂Hf₂O₇ on Si₃Ge", "family": "amorphous insulators on silicon, germanium and other cubic channels", "design": {"channel": "Si3Ge", "host": "Hf", "guest": "Ga", "share": 0.5, "nitrogen": 0}, "what": "one periodic stack of amorphous Ga₂Hf₂O₇ and Si₃Ge(001), with two interfaces", "formula": "Ga22Hf22Ge24O93Si64", "method": "A stack is periodic, with two abrupt interfaces on Si₃Ge(001), and has no native oxide, interlayer, hydrogen or fixed charge. The insulator has just enough extra anions to take the electrons of the faces' cut bonds. The channel is an unstrained, ordered cell of eight atoms, and not a random alloy. The insulator was melted and quenched between the faces by the learned potential PET-MAD, with every mass set to 25 u, under restraints that keep the channel whole, its back bonds free of anions, the anions apart and the film unpolarised. Then r²SCAN relaxed it for up to about eight steps at one k-point, with the channel's inner planes held, and lined up the two sides by the potentials at their atoms. The insulator's edges are medians over 6 cells of the glass alone, which PET-MAD quenched and r²SCAN relaxed. They are from PBE0 with 1/ε∞ of exact exchange, in one snapshot of PET-MAD's zero-point and 300 K vibrations. The channel's edges are HSE06's at r²SCAN's lattice, with the valence edge raised as spin–orbit coupling raises r²SCAN's. The code is our DFT code, but for the channel's lattice and spin–orbit shift and the glass's ε∞, which are VASP's.", "check_against_measurements": {"summary": "This method failed its check, against internal photoemission from one group on 12 channels and photoemission from seven groups on silicon. Between channels, a change in the insulator's conduction edge over the channel's valence edge was 0.68 eV off (root mean square), where 0.5 was allowed and predicting no change gives 0.70. A change of insulator was 0.69 eV off for electrons, against 0.64, and 0.87 for holes, against 0.92. Without silica, both were about twice as far off as predicting no change. Against internal photoemission, the conduction edges of insulators other than silica lay 0.5 eV too low on silicon, on average, and 0.5 eV too high on germanium. Barriers for holes were 0.7 eV too high on average, and Al₂O₃'s and HfO₂'s on silicon 0.9 to 2.3 eV too high. Nine of the alloy channels weren't compared, SiGe among them. The channel's gap, which the barrier for electrons subtracts, is unchecked, as are the density, the permittivity and the bonds.", "properties": {}}, "caveats": ["The potential feels no long-range field, and it sets where the ions near the interface end up, and so the interface's dipole. Melting eight pairs again in r²SCAN moved their mean barriers by up to 0.7 eV, and the standard errors leave that out.", "A stack has a gap if r²SCAN gives it over 0.3 eV at its one k-point. The others are averaged in, and the mean is unsound if they are the majority.", "By our own rule, a cell is partly crystallised if its cations' strongest Bragg peak is over half a perfect crystal's. Glassy ones have 0.15 to 0.4 of it, and some lie between.", "The hybrid's gaps of these glasses can miss those of real films by about 2 eV either way. Silica's is 9.9 eV against a measured 8.9 (Afanas'ev and Stesmans, 2000)."], "against_photoemission": "This very pair wasn't compared. In the check's Al₂Hf₂O₇ on Si, the insulator's conduction edge over the channel's valence edge is 0.76 eV below one group's measured value, and the barrier for holes is 1.77 eV above one group's measured value. In the check's HfO₂ on Si, the insulator's conduction edge over the channel's valence edge is 0.65 eV below the median of 3 series of measurements (whose values span 0.1 eV), and the barrier for holes is 1.12 eV above the median of 6 series of measurements (whose values span 0.6 eV). In the check's Hf₀.₇Si₀.₃O₂ on Si, the insulator's conduction edge over the channel's valence edge is 0.37 eV below the median of 2 series of measurements (whose values span 0.5 eV), and the barrier for holes is 1.20 eV above the median of 2 series of measurements (whose values span 0.6 eV). In the check's Hf₀.₉Si₀.₁O₂ on Si, the insulator's conduction edge over the channel's valence edge is 0.25 eV below one group's measured value, and the barrier for holes is 0.63 eV above one group's measured value. This design may miss by another amount.", "this_stack": {"electron_barrier_ev": 1.409, "hole_barrier_ev": 3.272, "r2scan_gap_at_one_k_point_ev": 0.898}, "mean_of_all_stacks": {"electron_barrier_ev": 1.142, "hole_barrier_ev": 3.539, "percent_with_a_gap": 60.0}, "partly_crystallised": false, "strongest_bragg_peak_of_the_cations": 0.315, "mean_atom_of_the_channel_faces": {"bonds_to_insulator_anions": 2.0, "bonds_to_insulator_cations": 0.0, "bonds_along_the_face": 0.0, "share_with_under_four_bonds": 0.0}, "largest_force_left_ev_angstrom": 0.278, "quench_ps": 14.1, "structure_from_learned_potential": {"lattice_angstrom": [[10.99, 0.0, 0.0], [0.0, 10.99, 0.0], [0.0, 0.0, 31.281]], "sites_fractional": [["Si", 0.9692, 0.9883, 0.4462], ["Si", 0.2707, 0.2672, 0.4342], ["Si", 0.0271, 0.5354, 0.4439], ["Si", 0.2343, 0.7389, 0.446], ["Si", 0.5332, 0.0332, 0.4473], ["Si", 0.7448, 0.2282, 0.4425], ["Si", 0.4688, 0.4777, 0.4468], ["Si", 0.7691, 0.7777, 0.4445], ["Ge", 0.1203, 0.3817, 0.3974], ["Si", 0.3903, 0.1281, 0.3968], ["Ge", 0.1221, 0.8801, 0.4022], ["Si", 0.3769, 0.6306, 0.4011], ["Ge", 0.6256, 0.3772, 0.4026], ["Si", 0.8746, 0.1226, 0.3954], ["Ge", 0.6254, 0.8806, 0.4], ["Si", 0.8809, 0.6368, 0.3999], ["Si", 0.9994, 0.2511, 0.3527], ["Ge", 0.2536, 0.0016, 0.3545], ["Si", 0.0024, 0.7553, 0.3531], ["Ge", 0.254, 0.505, 0.3527], ["Si", 0.5071, 0.2547, 0.3523], ["Ge", 0.7494, 0.9998, 0.351], ["Si", 0.5007, 0.7517, 0.3547], ["Ge", 0.754, 0.5045, 0.3555], ["Si", 0.1236, 0.1264, 0.3074], ["Si", 0.3764, 0.3736, 0.3074], ["Si", 0.1236, 0.6264, 0.3074], ["Si", 0.3764, 0.8736, 0.3074], ["Si", 0.6236, 0.1264, 0.3074], ["Si", 0.8764, 0.3736, 0.3074], ["Si", 0.6236, 0.6264, 0.3074], ["Si", 0.8764, 0.8736, 0.3074], ["Si", 0.9986, 0.0014, 0.2645], ["Si", 0.2514, 0.2486, 0.2645], ["Si", 0.9986, 0.5014, 0.2645], ["Si", 0.2514, 0.7486, 0.2645], ["Si", 0.4986, 0.0014, 0.2645], ["Si", 0.7514, 0.2486, 0.2645], ["Si", 0.4986, 0.5014, 0.2645], ["Si", 0.7514, 0.7486, 0.2645], ["Ge", 0.1236, 0.3736, 0.2206], ["Si", 0.3764, 0.1264, 0.2206], ["Ge", 0.1236, 0.8736, 0.2206], ["Si", 0.3764, 0.6264, 0.2206], ["Ge", 0.6236, 0.3736, 0.2206], ["Si", 0.8764, 0.1264, 0.2206], ["Ge", 0.6236, 0.8736, 0.2206], ["Si", 0.8764, 0.6264, 0.2206], ["Si", 0.9986, 0.2486, 0.1757], ["Ge", 0.2514, 0.0014, 0.1757], ["Si", 0.9986, 0.7486, 0.1757], ["Ge", 0.2514, 0.5014, 0.1757], ["Si", 0.4986, 0.2486, 0.1757], ["Ge", 0.7514, 0.0014, 0.1757], ["Si", 0.4986, 0.7486, 0.1757], ["Ge", 0.7514, 0.5014, 0.1757], ["Si", 0.1236, 0.1264, 0.1318], ["Si", 0.3764, 0.3736, 0.1318], ["Si", 0.1236, 0.6264, 0.1318], ["Si", 0.3764, 0.8736, 0.1318], ["Si", 0.6236, 0.1264, 0.1318], ["Si", 0.8764, 0.3736, 0.1318], ["Si", 0.6236, 0.6264, 0.1318], ["Si", 0.8764, 0.8736, 0.1318], ["Si", 0.0007, 0.9997, 0.0893], ["Si", 0.2606, 0.2417, 0.0899], ["Si", 0.0007, 0.497, 0.0893], ["Si", 0.2541, 0.7476, 0.089], ["Si", 0.5056, 0.9968, 0.0875], ["Si", 0.7558, 0.2436, 0.0863], ["Si", 0.502, 0.4978, 0.0888], ["Si", 0.7556, 0.7454, 0.0899], ["Ge", 0.1284, 0.3645, 0.0494], ["Si", 0.3896, 0.1257, 0.0436], ["Ge", 0.125, 0.8706, 0.0465], ["Si", 0.3843, 0.6305, 0.046], ["Ge", 0.6262, 0.3694, 0.0438], ["Si", 0.8863, 0.1187, 0.0418], ["Ge", 0.6316, 0.8655, 0.0445], ["Si", 0.8802, 0.6234, 0.0463], ["Si", 0.0303, 0.2308, 0.0022], ["Ge", 0.241, 0.0142, 0.0028], ["Si", 0.0059, 0.7429, 0.0027], ["Ge", 0.2677, 0.4841, 0.0066], ["Si", 0.4887, 0.2676, 0.9968], ["Ge", 0.7889, 0.9567, 0.9983], ["Si", 0.5181, 0.7346, 0.9995], ["Ge", 0.7307, 0.5226, 0.0013], ["O", 0.1595, 0.4497, 0.7835], ["O", 0.4952, 0.7477, 0.8778], ["O", 0.2858, 0.8017, 0.4889], ["Ga", 0.3589, 0.4089, 0.6131], ["Hf", 0.0478, 0.9346, 0.7525], ["O", 0.8947, 0.8273, 0.7363], ["O", 0.7267, 0.1799, 0.8431], ["O", 0.1482, 0.2363, 0.7191], ["O", 0.2732, 0.218, 0.9008], ["O", 0.2549, 0.4985, 0.9503], ["O", 0.2216, 0.1944, 0.4765], ["Ga", 0.2044, 0.9463, 0.6043], ["O", 0.491, 0.7978, 0.5508], ["O", 0.3642, 0.3708, 0.4536], ["Hf", 0.6103, 0.1278, 0.5489], ["Hf", 0.7832, 0.2101, 0.7592], ["Hf", 0.6363, 0.9957, 0.8329], ["O", 0.0385, 0.6435, 0.6382], ["Hf", 0.2536, 0.1959, 0.5363], ["O", 0.4422, 0.2028, 0.5294], ["O", 0.0976, 0.6701, 0.9722], ["O", 0.9429, 0.0666, 0.7195], ["O", 0.03, 0.5131, 0.8939], ["O", 0.9648, 0.48, 0.4855], ["Hf", 0.5552, 0.2394, 0.6669], ["Hf", 0.6336, 0.346, 0.8468], ["Ga", 0.4788, 0.3717, 0.5329], ["O", 0.424, 0.8722, 0.7279], ["O", 0.2172, 0.0013, 0.7412], ["O", 0.8509, 0.8291, 0.639], ["Hf", 0.9148, 0.114, 0.848], ["Hf", 0.8705, 0.6553, 0.6019], ["O", 0.0491, 0.5939, 0.5624], ["O", 0.668, 0.6533, 0.5797], ["Hf", 0.4764, 0.6618, 0.593], ["Hf", 0.3964, 0.8769, 0.9049], ["O", 0.0986, 0.858, 0.6927], ["Hf", 0.8515, 0.8438, 0.9081], ["O", 0.2875, 0.0182, 0.556], ["O", 0.5704, 0.64, 0.7332], ["O", 0.7531, 0.9684, 0.9448], ["Ga", 0.9972, 0.449, 0.5406], ["O", 0.273, 0.9809, 0.9481], ["O", 0.4627, 0.2787, 0.8575], ["Hf", 0.1591, 0.618, 0.9124], ["O", 0.9494, 0.2259, 0.7926], ["O", 0.3868, 0.3051, 0.655], ["Hf", 0.195, 0.62, 0.771], ["O", 0.1369, 0.63, 0.4583], ["O", 0.1293, 0.7835, 0.7951], ["O", 0.6437, 0.3146, 0.5434], ["O", 0.2589, 0.7891, 0.5968], ["O", 0.6635, 0.3345, 0.7824], ["O", 0.9501, 0.2412, 0.8875], ["O", 0.6409, 0.1321, 0.4649], ["Ga", 0.1684, 0.6499, 0.5968], ["O", 0.9074, 0.8341, 0.9783], ["O", 0.6719, 0.1344, 0.7071], ["O", 0.3731, 0.6521, 0.7949], ["Ga", 0.9993, 0.2161, 0.6918], ["Ga", 0.691, 0.4323, 0.5823], ["O", 0.8517, 0.4789, 0.5756], ["Hf", 0.9101, 0.399, 0.914], ["O", 0.8587, 0.7854, 0.5585], ["Ga", 0.85, 0.2173, 0.6171], ["O", 0.0587, 0.287, 0.5411], ["O", 0.51, 0.7198, 0.6481], ["O", 0.7894, 0.5325, 0.7392], ["Ga", 0.3769, 0.8954, 0.5237], ["O", 0.7888, 0.4715, 0.954], ["Ga", 0.1185, 0.2895, 0.7785], ["O", 0.0179, 0.7707, 0.8925], ["O", 0.8629, 0.6765, 0.814], ["O", 0.4908, 0.9907, 0.4953], ["O", 0.6119, 0.3961, 0.7023], ["O", 0.7637, 0.5988, 0.6581], ["O", 0.5756, 0.1535, 0.6094], ["O", 0.5307, 0.4656, 0.8922], ["Ga", 0.7727, 0.4411, 0.6854], ["O", 0.5777, 0.8618, 0.7932], ["O", 0.3762, 0.3655, 0.9908], ["O", 0.6142, 0.6302, 0.9855], ["Ga", 0.4805, 0.7508, 0.7641], ["Hf", 0.3838, 0.3657, 0.914], ["Ga", 0.1722, 0.0937, 0.9168], ["Hf", 0.8717, 0.9533, 0.5864], ["O", 0.8667, 0.3102, 0.7116], ["O", 0.7533, 0.7063, 0.8952], ["O", 0.871, 0.8807, 0.4585], ["O", 0.5174, 0.4667, 0.5892], ["O", 0.6968, 0.7331, 0.4863], ["O", 0.4491, 0.8117, 0.9635], ["Hf", 0.5568, 0.0077, 0.7395], ["Hf", 0.3612, 0.1348, 0.8393], ["O", 0.7313, 0.336, 0.6336], ["O", 0.0001, 0.2537, 0.6364], ["O", 0.0301, 0.6141, 0.7366], ["O", 0.5031, 0.0067, 0.8775], ["O", 0.2278, 0.1994, 0.8076], ["Hf", 0.1199, 0.8744, 0.8539], ["Ga", 0.6755, 0.7903, 0.5401], ["O", 0.514, 0.2511, 0.9469], ["O", 0.9793, 0.322, 0.968], ["O", 0.2516, 0.7634, 0.8863], ["O", 0.6927, 0.9574, 0.5553], ["Ga", 0.6318, 0.492, 0.7557], ["Ga", 0.0854, 0.694, 0.6895], ["Hf", 0.4509, 0.5953, 0.8534], ["O", 0.3059, 0.359, 0.5603], ["O", 0.0233, 0.9914, 0.8127], ["Ga", 0.7616, 0.6029, 0.8496], ["O", 0.9993, 0.054, 0.4918], ["O", 0.2709, 0.0002, 0.6573], ["O", 0.2485, 0.6896, 0.7132], ["Ga", 0.2727, 0.1231, 0.7025], ["O", 0.659, 0.8705, 0.702], ["O", 0.8201, 0.0605, 0.6392], ["Ga", 0.6393, 0.7038, 0.6826], ["Hf", 0.8202, 0.9406, 0.6886], ["O", 0.3007, 0.5155, 0.8759], ["O", 0.494, 0.0858, 0.796], ["O", 0.038, 0.0173, 0.8936], ["Ga", 0.2727, 0.8715, 0.701], ["O", 0.0461, 0.976, 0.5926], ["O", 0.4988, 0.5024, 0.4974], ["O", 0.7279, 0.039, 0.7749], ["O", 0.2682, 0.9865, 0.8651], ["O", 0.804, 0.9576, 0.8601], ["Ga", 0.9373, 0.192, 0.5158], ["O", 0.1285, 0.131, 0.9806], ["O", 0.6078, 0.538, 0.8174], ["O", 0.7823, 0.4402, 0.8665], ["Ga", 0.8804, 0.6639, 0.7578], ["O", 0.8339, 0.1467, 0.5624], ["O", 0.4413, 0.1306, 0.7076], ["O", 0.3104, 0.5668, 0.6116], ["O", 0.8294, 0.2694, 0.4817]]}, "structure_after_r2scan": {"lattice_angstrom": [[10.99, 0.0, 0.0], [0.0, 10.99, 0.0], [0.0, 0.0, 31.281]], "sites_fractional": [["Si", 0.9615, 0.9862, 0.4425], ["Si", 0.2647, 0.2644, 0.43], ["Si", 0.0197, 0.5301, 0.4398], ["Si", 0.2257, 0.7336, 0.442], ["Si", 0.5221, 0.0293, 0.4431], ["Si", 0.7345, 0.2246, 0.4392], ["Si", 0.4609, 0.4766, 0.4438], ["Si", 0.7623, 0.7751, 0.4403], ["Ge", 0.1135, 0.3779, 0.3951], ["Si", 0.3843, 0.1259, 0.3941], ["Ge", 0.116, 0.8791, 0.4008], ["Si", 0.3722, 0.6296, 0.3994], ["Ge", 0.62, 0.3774, 0.4018], ["Si", 0.8683, 0.122, 0.3937], ["Ge", 0.618, 0.8782, 0.3977], ["Si", 0.8753, 0.6343, 0.3978], ["Si", 0.9954, 0.2474, 0.3511], ["Ge", 0.2497, 0.9984, 0.353], ["Si", 0.9991, 0.7528, 0.352], ["Ge", 0.2511, 0.5021, 0.3516], ["Si", 0.5049, 0.2532, 0.3513], ["Ge", 0.746, 0.9971, 0.3497], ["Si", 0.4968, 0.7486, 0.3529], ["Ge", 0.7509, 0.5017, 0.3541], ["Si", 0.1236, 0.1264, 0.3074], ["Si", 0.3764, 0.3736, 0.3074], ["Si", 0.1236, 0.6264, 0.3074], ["Si", 0.3764, 0.8736, 0.3074], ["Si", 0.6236, 0.1264, 0.3074], ["Si", 0.8764, 0.3736, 0.3074], ["Si", 0.6236, 0.6264, 0.3074], ["Si", 0.8764, 0.8736, 0.3074], ["Si", 0.9986, 0.0014, 0.2645], ["Si", 0.2514, 0.2486, 0.2645], ["Si", 0.9986, 0.5014, 0.2645], ["Si", 0.2514, 0.7486, 0.2645], ["Si", 0.4986, 0.0014, 0.2645], ["Si", 0.7514, 0.2486, 0.2645], ["Si", 0.4986, 0.5014, 0.2645], ["Si", 0.7514, 0.7486, 0.2645], ["Ge", 0.1236, 0.3736, 0.2206], ["Si", 0.3764, 0.1264, 0.2206], ["Ge", 0.1236, 0.8736, 0.2206], ["Si", 0.3764, 0.6264, 0.2206], ["Ge", 0.6236, 0.3736, 0.2206], ["Si", 0.8764, 0.1264, 0.2206], ["Ge", 0.6236, 0.8736, 0.2206], ["Si", 0.8764, 0.6264, 0.2206], ["Si", 0.9986, 0.2486, 0.1757], ["Ge", 0.2514, 0.0014, 0.1757], ["Si", 0.9986, 0.7486, 0.1757], ["Ge", 0.2514, 0.5014, 0.1757], ["Si", 0.4986, 0.2486, 0.1757], ["Ge", 0.7514, 0.0014, 0.1757], ["Si", 0.4986, 0.7486, 0.1757], ["Ge", 0.7514, 0.5014, 0.1757], ["Si", 0.1236, 0.1264, 0.1318], ["Si", 0.3764, 0.3736, 0.1318], ["Si", 0.1236, 0.6264, 0.1318], ["Si", 0.3764, 0.8736, 0.1318], ["Si", 0.6236, 0.1264, 0.1318], ["Si", 0.8764, 0.3736, 0.1318], ["Si", 0.6236, 0.6264, 0.1318], ["Si", 0.8764, 0.8736, 0.1318], ["Si", 1.0, 0.0008, 0.0886], ["Si", 0.2559, 0.2462, 0.0892], ["Si", 0.9974, 0.4994, 0.0883], ["Si", 0.2526, 0.7487, 0.0884], ["Si", 0.503, 0.999, 0.0867], ["Si", 0.7521, 0.2464, 0.0864], ["Si", 0.4968, 0.5, 0.088], ["Si", 0.7519, 0.748, 0.0887], ["Ge", 0.1253, 0.3695, 0.0469], ["Si", 0.3813, 0.1265, 0.0425], ["Ge", 0.1215, 0.869, 0.0449], ["Si", 0.3783, 0.6316, 0.0431], ["Ge", 0.6183, 0.3689, 0.0433], ["Si", 0.8835, 0.1239, 0.0416], ["Ge", 0.6263, 0.8677, 0.0421], ["Si", 0.8739, 0.6236, 0.044], ["Si", 0.0262, 0.2344, 0.0004], ["Ge", 0.2346, 0.0134, 0.0008], ["Si", 0.9967, 0.747, 0.0008], ["Ge", 0.2603, 0.4881, 0.0018], ["Si", 0.4783, 0.2674, 0.9961], ["Ge", 0.7829, 0.9682, 0.9983], ["Si", 0.5143, 0.7341, 0.9966], ["Ge", 0.7199, 0.5212, 0.0009], ["O", 0.1434, 0.4426, 0.7763], ["O", 0.4715, 0.7412, 0.8697], ["O", 0.2735, 0.7948, 0.4856], ["Ga", 0.3342, 0.399, 0.6085], ["Hf", 0.0257, 0.928, 0.7496], ["O", 0.8727, 0.8192, 0.7336], ["O", 0.7163, 0.1746, 0.8306], ["O", 0.1282, 0.2309, 0.7137], ["O", 0.2568, 0.2116, 0.8966], ["O", 0.2364, 0.4961, 0.9448], ["O", 0.2125, 0.191, 0.4717], ["Ga", 0.1827, 0.9395, 0.5986], ["O", 0.4785, 0.7854, 0.5454], ["O", 0.3571, 0.3687, 0.4487], ["Hf", 0.5951, 0.1241, 0.5448], ["Hf", 0.7655, 0.1991, 0.7562], ["Hf", 0.6224, 0.9882, 0.8268], ["O", 0.0192, 0.6363, 0.6344], ["Hf", 0.2342, 0.1879, 0.5317], ["O", 0.4253, 0.1959, 0.5251], ["O", 0.0788, 0.673, 0.9669], ["O", 0.9204, 0.0615, 0.7162], ["O", 0.9731, 0.5311, 0.8901], ["O", 0.9569, 0.4727, 0.481], ["Hf", 0.5325, 0.2335, 0.6622], ["Hf", 0.6116, 0.3536, 0.8393], ["Ga", 0.46, 0.3644, 0.5293], ["O", 0.3996, 0.8677, 0.7217], ["O", 0.1924, 0.996, 0.7355], ["O", 0.8327, 0.8214, 0.6356], ["Hf", 0.8974, 0.1129, 0.8432], ["Hf", 0.8547, 0.6429, 0.5987], ["O", 0.0309, 0.5884, 0.5582], ["O", 0.6466, 0.6241, 0.5718], ["Hf", 0.4562, 0.6479, 0.5873], ["Hf", 0.3859, 0.8699, 0.9014], ["O", 0.0706, 0.8537, 0.6883], ["Hf", 0.8503, 0.863, 0.9088], ["O", 0.2704, 0.0099, 0.551], ["O", 0.5393, 0.6346, 0.7273], ["O", 0.7512, 0.9873, 0.9442], ["Ga", 0.9813, 0.4414, 0.5367], ["O", 0.2627, 0.9781, 0.9453], ["O", 0.4566, 0.2646, 0.8572], ["Hf", 0.1331, 0.617, 0.9074], ["O", 0.9381, 0.2209, 0.7877], ["O", 0.3596, 0.29, 0.6491], ["Hf", 0.1712, 0.6151, 0.7663], ["O", 0.1304, 0.6231, 0.4537], ["O", 0.1086, 0.7817, 0.7908], ["O", 0.6265, 0.3113, 0.5389], ["O", 0.2385, 0.783, 0.5918], ["O", 0.6534, 0.3304, 0.7754], ["O", 0.9266, 0.2382, 0.8837], ["O", 0.6305, 0.1267, 0.4603], ["Ga", 0.149, 0.6438, 0.5933], ["O", 0.9041, 0.8463, 0.9771], ["O", 0.6474, 0.1319, 0.7028], ["O", 0.3434, 0.6565, 0.7893], ["Ga", 0.9766, 0.211, 0.6884], ["Ga", 0.6711, 0.4352, 0.5767], ["O", 0.8382, 0.4683, 0.5715], ["Hf", 0.8847, 0.3877, 0.9142], ["O", 0.8328, 0.7731, 0.5559], ["Ga", 0.8251, 0.2108, 0.6138], ["O", 0.0447, 0.2786, 0.5371], ["O", 0.4978, 0.7106, 0.6406], ["O", 0.7552, 0.5342, 0.7342], ["Ga", 0.3649, 0.889, 0.5198], ["O", 0.7612, 0.448, 0.9537], ["Ga", 0.1054, 0.2814, 0.7739], ["O", 0.002, 0.7695, 0.8853], ["O", 0.8435, 0.6682, 0.8119], ["O", 0.4771, 0.9842, 0.4905], ["O", 0.5832, 0.393, 0.6957], ["O", 0.7434, 0.5901, 0.6526], ["O", 0.558, 0.1467, 0.605], ["O", 0.4976, 0.4645, 0.8875], ["Ga", 0.7481, 0.4338, 0.6816], ["O", 0.5552, 0.8578, 0.7866], ["O", 0.3724, 0.372, 0.9856], ["O", 0.6092, 0.6294, 0.9815], ["Ga", 0.4553, 0.7477, 0.759], ["Hf", 0.3747, 0.35, 0.9138], ["Ga", 0.1577, 0.089, 0.9159], ["Hf", 0.8485, 0.9442, 0.5835], ["O", 0.8435, 0.3057, 0.7075], ["O", 0.7622, 0.7153, 0.9006], ["O", 0.8624, 0.8793, 0.4543], ["O", 0.4918, 0.4533, 0.5858], ["O", 0.6874, 0.7267, 0.4811], ["O", 0.4481, 0.8077, 0.9585], ["Hf", 0.5346, 0.0016, 0.7343], ["Hf", 0.3503, 0.1286, 0.8359], ["O", 0.7092, 0.3321, 0.6288], ["O", 0.9772, 0.2418, 0.6324], ["O", 0.0028, 0.6078, 0.7333], ["O", 0.4905, 0.9984, 0.8716], ["O", 0.2212, 0.1961, 0.8019], ["Hf", 0.1081, 0.8737, 0.8496], ["Ga", 0.6588, 0.7786, 0.5352], ["O", 0.4991, 0.2394, 0.9458], ["O", 0.9824, 0.3223, 0.9629], ["O", 0.2317, 0.7634, 0.8869], ["O", 0.6758, 0.9494, 0.5498], ["Ga", 0.5965, 0.4825, 0.7493], ["Ga", 0.0562, 0.6899, 0.6865], ["Hf", 0.4144, 0.5872, 0.8478], ["O", 0.2853, 0.3516, 0.5547], ["O", 0.0076, 0.9899, 0.8095], ["Ga", 0.8195, 0.6034, 0.8629], ["O", 0.9926, 0.0508, 0.4883], ["O", 0.2452, 0.9938, 0.6518], ["O", 0.2209, 0.6846, 0.7083], ["Ga", 0.2509, 0.118, 0.6968], ["O", 0.6373, 0.8629, 0.6959], ["O", 0.7987, 0.0522, 0.6355], ["Ga", 0.6185, 0.6953, 0.6788], ["Hf", 0.7998, 0.9327, 0.6854], ["O", 0.2559, 0.523, 0.8672], ["O", 0.4801, 0.0836, 0.791], ["O", 0.0232, 0.0119, 0.8913], ["Ga", 0.2466, 0.867, 0.6961], ["O", 0.0242, 0.9668, 0.5856], ["O", 0.4844, 0.4987, 0.495], ["O", 0.7098, 0.0238, 0.7672], ["O", 0.2568, 0.9808, 0.8603], ["O", 0.7878, 0.9584, 0.8572], ["Ga", 0.9216, 0.183, 0.5134], ["O", 0.1206, 0.1306, 0.978], ["O", 0.5339, 0.4977, 0.8058], ["O", 0.7565, 0.4407, 0.8645], ["Ga", 0.8536, 0.6553, 0.7558], ["O", 0.8126, 0.1398, 0.5586], ["O", 0.4186, 0.1222, 0.7019], ["O", 0.2895, 0.5585, 0.6063], ["O", 0.8177, 0.2645, 0.479]]}, "definitions": "The barrier for holes is the channel's valence edge less the insulator's, and that for electrons is the insulator's conduction edge less the channel's. By our own rule, the glass's valence edge passes over one filled level for every 20 anions, which in oxides usually puts it 0.2 to 0.7 eV under the highest, and with nitrogen can put it further. Its conduction edge passes over up to as many empty levels that are spread over fewer than ten atoms.", "run_times": ["r²SCAN and HSE06 on the channel's crystal in our DFT code (8 atoms): 120 s on 16 vCPUs (Intel Xeon).", "melt, quench and vibrations of the glass with PET-MAD, 6 runs (110 atoms): 1,076 to 1,685 s each on 4 vCPUs (Intel Xeon).", "r²SCAN relaxation of the glass in our DFT code, 6 runs (110 atoms): 216 to 539 s each on 16 vCPUs (AMD EPYC).", "levels of the glass in our DFT code, once with HSE06 and twice with dielectric-dependent PBE0, 6 runs (110 atoms): 463 to 854 s each on 16 vCPUs (AMD EPYC, Intel Xeon).", "melt and quench of the insulator on the channel with PET-MAD, 10 runs (225 atoms): 905 to 1,624 s each on 16 vCPUs (AMD EPYC, Intel Xeon).", "r²SCAN relaxation of the stack in our DFT code, 10 runs (225 atoms): 192 to 429 s each on 16 vCPUs (AMD EPYC, Intel Xeon)."]}